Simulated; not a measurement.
{"formula": "CuFeS2", "space_group": "I-42d", "property": "sound speeds, the Debye temperature, and rough estimates of the thermal conductivity", "method": {"name": "Christoffel's equation for sound, starting from the crystal as relaxed in rev-vdW-DF2", "program": "VASP 6.6.1", "run_in": "rev-vdW-DF2", "by_quantity": ["Debye temperature, longitudinal speed of sound, transverse speed of sound: rev-vdW-DF2, from the elastic constants"], "in_general": "The elastic constants, from strained cells in the ground state's own method, give the speeds and the Debye temperature. Cahill's model gives the conductivity of a glass, and Slack's formula a rough one for the crystal, with no scattering calculated and the anharmonicity guessed from Poisson's ratio. In our test on 51 measured crystals, with r²SCAN's elastic constants, Slack's was typically off by a factor of 2.6, either way. The ground state's own program gives the stresses. Our own scripts fit the elastic constants to them, and apply the published formulas.", "caveats": ["The ground state's runs didn't search the filling of the open d or f shell, so a state of lower energy, perhaps with a gap, may have been missed."]}, "values": {"longitudinal_sound_speed_of_a_polycrystal_in_km/s": 4.94, "shear_sound_speed_of_a_polycrystal_in_km/s": 2.23, "Debye_mean_of_the_sound_speeds_in_km/s": 2.5, "highest_sound_speed_in_any_direction_in_km/s": 5.12, "lowest_sound_speed_in_any_direction_in_km/s": 1.86, "acoustic_impedance_of_a_polycrystal_in_MRayl": 21.4, "Debye_temperature_from_the_elastic_constants_in_K": 286, "least_lattice_thermal_conductivity_at_300_K_by_Cahill's_model_in_W/(m_K)": 0.71, "lattice_thermal_conductivity_at_300_K_by_Slack's_formula_in_W/(m_K)": null}, "structure": {"cell": {"a": 5.227, "c": 10.305}, "sites": [["Cu", "4a", 0, 0, 0], ["Fe", "4b", 0, 0, 0.5], ["S", "8d", 0.2606, 0.25, 0.125]], "relaxed_in": "rev-vdW-DF2", "starting_structure": "a measured one from the Crystallography Open Database"}, "notes_on_the_results": {"notes": ["Sound, from the elastic constants by VASP's rev-vdW-DF2: in a polycrystal 4.94 km/s lengthwise and 2.23 in shear, from a bulk modulus of 77.2 GPa, a shear modulus of 21.5 GPa and a density of 4.33 g/cm³. Its acoustic impedance is 21.4 MRayl.", "The three waves' speeds in km/s are 4.75, 2.51 and 2.50 along a; 4.72, 2.51 and 2.51 along c. Over all directions they range from 1.86 to 5.12.", "Debye temperature: 286 K, from a mean speed of 2.50 km/s, which is over the single crystal's directions and weights the slowest waves most.", "Cahill's model gives 0.71 W/(m K) at 300 K for the conductivity that its lattice would have as a glass, which is roughly the least that it could have.", "In rev-vdW-DF2 it is a metal, whose electrons carry and scatter heat, so Slack's estimate is left out."]}, "run_times": {"this_calculation": ["The learned potential PET-OMat, finite-difference Hessian to precondition DFT's relaxation, 5 runs (8 atoms): 8 to 10 s each on 4 vCPUs (Intel Xeon), summing to 47 s.", "VASP, rev-vdW-DF2 relaxation in a fixed cell for the elastic constants, 5 runs (8 atoms, 13×13×13 k-mesh, spin-polarised): from 34 min (3 steps) to 97 min (4 steps) on 16 vCPUs, summing to 5.8 h.", "Together these used 93 vCPU-hours."]}}